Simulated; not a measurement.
{"formula": "FeCrO2F2", "space_group": "Pmm2", "property": "electric field gradients and quadrupole couplings", "method": {"name": "r²SCAN+U+rVV10 (U = 2.5 eV on Fe and 1 eV on Cr)", "program": "dft", "known_error": "In our tests on 74 crystals, none a known magnet or with a U, 83 quadrupole couplings lay typically 10% from the measured ones, but small ones can be far off, and in four salts with nearly degenerate d orbitals Fe's Mössbauer splittings were mostly 1.6 to 3 times too large."}, "notes": ["The gradients are for atoms at rest. Vzz is the tensor's principal value of largest size. A coupling is the size of eQVzz/h, for the isotope's tabulated quadrupole moment Q (Stone, IAEA, INDC(NDS)-0833, 2021). A site's number counts its element's sites in the structure's order.", "The gradients are those of the magnetic state, whose order, uneven filling of the orbitals or slight distortion can give a site a gradient or an asymmetry that the structure's symmetry forbids. Where it makes a site's atoms differ, the largest is given. An NQR line leaves out the hyperfine field of that order, which would split it.", "The remaining notes are on the crystal's structure and ground state.", "In our tests on oxides, the gap in r²SCAN with a U missed measured ones by 0.5 eV on average, and was about as often too wide as too narrow.", "r²SCAN+U+rVV10 can choose the wrong magnetic order, or give one to a crystal that really has none."], "caution": "Some of these results are doubtful; see the notes after them.", "values": {"sites": {"Fe": {"Vzz_1e21_V_per_m2": 2.62, "asymmetry": 0.31}, "Cr": {"Vzz_1e21_V_per_m2": -2.68, "asymmetry": 0.71, "isotope": "53Cr", "quadrupole_coupling_size_MHz": 9.71, "highest_NQR_line_MHz": 5.25}, "O1": {"Vzz_1e21_V_per_m2": -2.24, "asymmetry": 0.6, "Vzz_axis": "along c", "isotope": "17O", "quadrupole_coupling_size_MHz": 1.38, "highest_NQR_line_MHz": 0.391}, "O2": {"Vzz_1e21_V_per_m2": 2.53, "asymmetry": 0.08, "Vzz_axis": "along b (towards a neighbouring Cr)", "isotope": "17O", "quadrupole_coupling_size_MHz": 1.57, "highest_NQR_line_MHz": 0.47}, "F1": {"Vzz_1e21_V_per_m2": -7.82, "asymmetry": 0.78}, "F2": {"Vzz_1e21_V_per_m2": -5.75, "asymmetry": 0.9}}}, "structure": {"cell": {"a": 3.029, "b": 3.865, "c": 5.572}, "sites": [["Fe", "1a", 0, 0, 0], ["Cr", "1d", 0.5, 0.5, 0.3198], ["O", "1b", 0, 0.5, 0.0843], ["O", "1c", 0.5, 0, 0.2503], ["F", "1b", 0, 0.5, 0.5402], ["F", "1c", 0.5, 0, 0.7777]], "relaxed_in": "r²SCAN+U+rVV10 (U = 2.5 eV on Fe and 1 eV on Cr)", "starting_structure": "a calculated one from the Open Quantum Materials Database"}, "ground_state": {"method": "r²SCAN+U+rVV10", "program": "dft", "energy_above_hull_meV_per_atom": 64, "magnetic_order": "antiferromagnetic"}, "notes_on_the_results": {"notes": ["By Löwdin's projections, O1's p orbital along the axis of Vzz holds 1.74 electrons, and the two across it 1.69 each on average; O2's p orbital along the axis of Vzz holds 1.65 electrons, and the two across it 1.73 each on average. These counts move charge from anions to cations, so they compare only between sites with like neighbours, and to about 0.03 electron. In our tests an imbalance of under 0.2 electron followed the gradient poorly.", "Where the asymmetry is near 1, Vzz's sign and axis say little."]}, "run_times": {"this_property": ["r²SCAN+U+rVV10 single point with electric field gradients (12 atoms, 300 k-points, spin-polarised): 24 s on 16 vCPUs (AMD EPYC).", "r²SCAN+U+rVV10 single point (12 atoms, 300 k-points, spin-polarised): 25 s on 16 vCPUs (AMD EPYC).", "Together these used 13 vCPU-minutes."]}}